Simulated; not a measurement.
{"formula": "La4GeBi", "space_group": "P2_1/m", "property": "magnetic ground state among collinear orders", "method": {"name": "r²SCAN", "program": "dft", "known_error": "On metals with no moment on V to Ni or in an f shell in our tests, it told rightly whether a magnet has a net moment or is an antiferromagnet in 4 of 7, gave moments to 7 of 18 that have no magnetic order, and made weak magnets' moments several times too large. Its competing phases and elements may have used any of our builds. Put on one zero, their energies agreed within 0.13 meV per atom in nine of ten, but about one magnetic run in fifty ended in another state."}, "notes": ["The moments are spins alone, and a site's is that within a sphere whose radius is about 0.4 of its atom's shortest bond.", "A label such as La1 counts that element's sites, in the structure's order.", "The values with spin–orbit coupling rest on a further run, with no atom moved and the spins started along c. All the others leave it out.", "r²SCAN can give a metal moments that are too large, or that the real one lacks, and can choose the wrong order."], "caution": "Some of these results are doubtful; see the notes after them.", "structure": {"cell": {"a": 6.15, "b": 7.019, "c": 9.194, "beta": 103.07}, "sites": [["La", "2e", 0.1554, 0.25, 0.0453], ["La", "2e", 0.7937, 0.25, 0.6436], ["La", "4f", 0.3173, 0.5283, 0.7456], ["Ge", "2e", 0.6456, 0.25, 0.9481], ["Bi", "2e", 0.2251, 0.25, 0.4191]], "relaxed_in": "r²SCAN", "starting_structure": "a calculated one from the Alexandria database"}, "values": {"magnetic_order": "antiferromagnetic", "kind_of_order_is_decided_in_this_method": true, "net_moment_μB_per_formula_unit": 0.0, "site_moments_μB": {"La1": [0.12, -0.12], "La2": [0.25, -0.25]}, "with_spin_orbit": {"sizes_of_spin_moments_μB": {"La": {"from": 0.01, "to": 0.25}}}, "without_it_on_the_same_k_points": {"sizes_of_spin_moments_μB": {"La": {"from": 0.01, "to": 0.25}}}, "list_of_orders": [{"order": "the ground state's order (spins opposed in all of the La2–La2 pairs at 5.29 Å and all at 5.43 Å)", "energy_meV_per_magnetic_atom": -7.9}, {"order": "spins opposed in none of the La3–La3 pairs at 4.75 Å and all at 5.39 Å", "energy_meV_per_magnetic_atom": -3.5}, {"order": "parallel spins", "energy_meV_per_magnetic_atom": -1.7}, {"order": "parallel spins (0.2 μB on La)", "energy_meV_per_magnetic_atom": 0}]}, "ground_state": {"method": "r²SCAN", "program": "dft", "energy_above_hull_meV_per_atom": 93}, "notes_on_the_results": {"notes": ["By their coarse meshes of k-points, the list's energies can be several meV off.", "Started from a learned potential's guess instead, DFT relaxes the crystal into another form, with space group P2_1/m and 33.74 Å³ per atom, which is 24 meV per atom lower, and which the energy above the hull doesn't count. That form is antiferromagnetic, with moments of up to 0.16 μB within atomic spheres.", "Spins are opposed in all of the La2–La2 pairs at 5.29 Å and in all at 5.36 Å. The spins form alternating (010) layers, 3.5 Å apart.", "This is the lowest state found from 62 collinear starts. The list's distances and energies, per magnetic atom, are from rougher runs with fewer k-points, on the structure relaxed from parallel spins. With the two compared states relaxed and with the full k-points, this state lies 20 meV per magnetic atom below the state that is the list's zero. The list leaves out further states, from +0.5 up. The atoms that count as magnetic here are 1/4 of the La.", "This order ends lower than in the list, after a relaxation that strains the crystal by up to 1.6% and shifts atoms by up to 0.07 Å."]}}